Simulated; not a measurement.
{"formula": "P2N6H10S", "space_group": "P2_1/c", "property": "point defect", "of": {"defect": "Br on S's site"}, "method": {"name": "HSE06 supercell at one k-point, with the atoms held where r²SCAN+rVV10 left them after a search in PBEsol, and corrected for its size", "program": "VASP 6.6.1, with our DFT code for the band gap and the permittivities, and pydefect 0.10.1 for the correction", "known_error": "Twenty donors' levels were 0.13 eV from measured ones on average, but the eight deeper than 0.1 eV were 0.3 off and the worst 1.2; it binds localised holes less deeply than our study in r²SCAN, by up to 2 eV in the widest gaps."}, "notes": ["Charges from +1 to −1 were calculated, in a supercell of 152 atoms whose images lie 11.7 Å apart. There, at one mean-value k-point, away from Γ, VASP relaxed ten defect structures with PBEsol, and then, with r²SCAN+rVV10, the best at each charge that the defect held. A relaxation stops, often at its first step in the second functional, once it is predicted to gain under 4 meV more in the first or 8 meV in the second, and that gain is counted. One that runs out of steps may have up to 50 meV left. The size correction (after Kumagai and Oba) uses a static permittivity of 4.4 to 6.3 by axis.", "Only the nearest neighbours are listed, so longer bonds may be left out.", "The remaining notes are on the crystal's structure and ground state.", "In a crystal of molecules, the gap in r²SCAN+rVV10 was typically 35 to 45% narrower than by G₀W₀ in our tests."], "caution": "Some of these results are doubtful; see the notes after them.", "structure": {"cell": {"a": 9.954, "b": 7.555, "c": 9.862, "beta": 107.38}, "sites": [["P", "4e", 0.1345, 0.0851, 0.2152], ["P", "4e", 0.3074, 0.6985, 0.6583], ["N", "4e", 0.0125, 0.5631, 0.2424], ["N", "4e", 0.0803, 0.2203, 0.0761], ["N", "4e", 0.1689, 0.6159, 0.6813], ["N", "4e", 0.2995, 0.5895, 0.1267], ["N", "4e", 0.339, 0.6026, 0.523], ["N", "4e", 0.4389, 0.6881, 0.8076], ["H", "4e", -0.0053, 0.1758, -0.0031], ["H", "4e", 0.0186, 0.0389, 0.6769], ["H", "4e", 0.0581, 0.6766, 0.2208], ["H", "4e", 0.1569, 0.242, 0.5329], ["H", "4e", 0.2691, 0.542, 0.0261], ["H", "4e", 0.263, 0.5242, 0.4601], ["H", "4e", 0.2971, 0.4998, 0.2027], ["H", "4e", 0.3993, 0.6631, 0.4693], ["H", "4e", 0.4516, 0.5649, 0.8517], ["H", "4e", 0.4687, 0.2347, 0.7032], ["S", "4e", 0.2975, 0.2078, 0.3538]], "relaxed_in": "r²SCAN+rVV10", "starting_structure": "a calculated one from the Materials Project"}, "values": {"host_band_gap_eV": 5.65, "stable_charges": [1, -1], "transition_levels": [{"charges": "+1/-1", "above_valence_band_eV": 2.7, "below_conduction_band_eV": 2.95}]}, "ground_state": {"method": "r²SCAN+rVV10", "program": "our DFT code", "energy_above_hull_meV_per_atom": 0, "magnetic_order": "none"}, "notes_on_the_results": {"notes": ["VASP then ran HSE06 on four of the defect's structures and on the perfect cell, with the atoms held. Those are the states that were stable in r²SCAN or might become so, and the hybrid hasn't tested any other charge. The valence-band top is the perfect cell's highest level, moved by r²SCAN's step from its k-point to the true top, and the gap of 5.7 eV is HSE06's by our DFT code.", "As the Fermi level rises through the gap, the defect's charge goes from +1 to −1. (+1/−1) lies 2.70 eV above the valence-band top and 2.95 eV below the conduction-band bottom. It takes more than one electron at once (negative U), and there the charge 0 lies 0.21 eV higher.", "Counting from the valence-band top, the study from r²SCAN+rVV10's energies, in the same gap, has (+1/0) unsettled at 2.28 eV; (0/−1) at 3.05 eV. That study's energy at a charge of 0 isn't plain r²SCAN's, whose self-interaction tends to spread a carrier. The trapped hole's energy is taken from its orbital, as calculated in the same structure without that carrier.", "At a charge of +1, it has 1 P at 2.27 Å and 3 H at 2.65 to 2.68 Å, where S had 1 P at 2.01 Å and 3 H at 2.57 to 2.66 Å. At a charge of −1, it has 10 H at 2.26 to 3.11 Å and 1 P at 3.14 Å, where S had 1 P at 2.01 Å and 4 H at 2.57 to 2.61 Å, and lies 0.9 Å off the site, and 2 H atoms have moved 0.8 to 0.9 Å off their sites.", "With self-interaction taken out, the study in r²SCAN traps a hole 3.05 eV from the valence-band top, at a charge of 0. Methods can differ by half an eV or more on such a carrier, even on one structure.", "HSE06 often makes so wide a gap too narrow, by a few tenths of an eV or, in the widest, by over 2 eV, so levels may lie further from one edge or both than is given, and one just inside the true gap may be missed."]}, "run_times": {"this_property": ["Our DFT code, r²SCAN single point, 2 runs (76 atoms): 9 s (18 k-points) and 29 s (60 k-points) on 16 vCPUs (Intel Xeon).", "Our DFT code, r²SCAN single point with band energies, 3 runs (76 atoms): from 8 s (18 k-points, bands at 5 k-points) to 42 s (18 k-points, bands at 68 k-points) on 16 vCPUs, summing to 73 s.", "Our DFT code, HSE06 single point (76 atoms, 8 k-points): 89 s on 32 vCPUs (Intel Xeon).", "Our DFT code, r²SCAN DFPT Γ-point phonons, permittivity and Born charges with their ground state (76 atoms, 18 k-points, further k-points of its own for the field's response): 4.8 min on 16 vCPUs (Intel Xeon).", "pydefect, finite-size charge corrections, 18 runs: 2 to 3 s each on 4 vCPUs, summing to 39 s.", "Its runs, timed or not, include those on the perfect crystal, and the semilocal search for the defect's structures."]}}